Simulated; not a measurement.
{"material": "GaN with Ca on 16.7% of the cation sites and Nb on 8.33% of the cation sites, stress-free", "series": ["GaN with 8 X on cation sites and 4 Nb on cation sites, in a cell of 48 formula units, stress-free: the element X changes", "GaN with 2n Ca on cation sites and n Nb on cation sites, in a cell of 48 formula units, stress-free: the number n changes", "GaN with 8 Ca on cation sites and 4 X on cation sites, in a cell of 48 formula units, stress-free: the element X changes"], "method": "Plane-wave PAW DFT in our DFT code, with static nuclei, in a neutral periodic cell of 48 formula units, Ga36Ca8Nb4N48. Structures were searched with the learned potential PET-MAD, which also proposed the steps, and relaxed on r²SCAN+rVV10's forces at the k-point (¼, ¼, ¼). Values in r²SCAN, PBEsol and LDA are each relaxed again in that functional, on its own lattice, and HSE06's are single points on the r²SCAN+rVV10 structures. Energies, gaps and charges are taken on four k-points that include Γ, after a search for lower electronic states, which also tries spin in the main method, and in the others if the gap is narrow. A gap is between the last filled and the first empty level there, a defect's included. The smooth cutoff is centred at 570 eV, or 510 eV in HSE06. The cell's size and c/a are free, and it keeps its hexagonal or cubic shape. The cations are in one fixed quasi-random arrangement. Coordinations are Hoppe's effective ones, with their weighted bond lengths. The layered structure is the wurtzite's own cell, relaxed with each column's mean buckling held at zero, so it needn't be a minimum. Rock salt and zinc blende have a quasi-random arrangement of their own. Two cells' levels are lined up by the mean electrostatic potential at their N atoms. There is no vibrational, surface or interface energy.", "known_errors": ["The checks against measurements give mean differences, for r²SCAN+rVV10 unless another method is named. Our marks were set beforehand. A value's is in brackets, and changes between compositions or stresses have to be within 50% of their size, with 80% going the right way.", "The lattice constant a, against AlScN and GaScN films: 0.8% off on 13 values (mark 1%); the changes are 31% off; 9 of 9 go the right way. This met our marks.", "The ratio c/a, against AlScN, AlBN, GaScN and ZnMgO films: 0.9% off on 20 values (mark 1.5%); the changes are 33% off; 12 of 12 go the right way. This met our marks.", "The HSE06 gap, against AlScN, AlBN, AlYN and ZnMgO films: 12% off on 13 values (mark 10%); the changes are 39% off; 7 of 8 go the right way. This missed our marks.", "The dopant's share past which rock salt is lower than wurtzite, against where it first appears in films: 33% off on 4 values (mark 25%). This missed our marks. It's 49% against 35 to 40% in AlScN, 37% against 58% in ZnMgO, and 19% against 30% in AlCrN.", "Other dopants weren't checked, nor the effects of vacancies or strain.", "VASP's r²SCAN+rVV10 differs by 1% on 7 energies (of 339 meV per formula unit on average).", "In undoped crystals, on 33 energies (of 350 meV per formula unit on average), the differences from the RPA are 3% for r²SCAN+rVV10, 5% for r²SCAN, 9% for PBEsol, 6% for LDA and 4% for HSE06.", "A doped cell's stress-free phases are searched twice, the second time harder. So a lower form may remain.", "Another quasi-random arrangement of the dopants changed 36 energies between phases by 5% on average, and 27 meV per formula unit at most."], "doubts": ["Some of these results are doubtful; see the notes after them."], "energy_over_the_wurtzite_phase_meV_per_formula_unit": {"layered hexagonal (held flat)": {"r²SCAN+rVV10": 320.4, "r²SCAN": 330.6, "PBEsol": 294.0, "LDA": 297.0, "HSE06": 333.2, "methods_agree_on_the_sign": "yes"}, "rock salt": {"r²SCAN+rVV10": 467.3, "PBEsol": 438.1, "LDA": 438.7, "HSE06": 523.5, "methods_agree_on_the_sign": "yes among these, but there is no value in r²SCAN"}, "zinc blende": {"r²SCAN+rVV10": 88.8, "r²SCAN": 88.9, "PBEsol": 82.8, "LDA": 84.5, "HSE06": 95.1, "methods_agree_on_the_sign": "yes"}}, "lowest_of_these": {"r²SCAN+rVV10": "wurtzite", "r²SCAN": "wurtzite", "PBEsol": "wurtzite", "LDA": "wurtzite", "HSE06": "wurtzite"}, "changes": {"from": "GaN, stress-free", "the layered hexagonal (held flat) phase's energy over the wurtzite phase's, in meV per formula unit": {"r²SCAN+rVV10": -169.8, "r²SCAN": -164.8, "PBEsol": -174.1, "LDA": -190.0, "HSE06": -156.5, "methods_agree_on_the_sign": "yes"}, "the rock salt phase's energy over the wurtzite phase's, in meV per formula unit": {"r²SCAN+rVV10": -424.0, "PBEsol": -422.4, "LDA": -441.9, "HSE06": -431.6, "methods_agree_on_the_sign": "yes among these, but there is no value in r²SCAN"}, "the zinc blende phase's energy over the wurtzite phase's, in meV per formula unit": {"r²SCAN+rVV10": 75.1, "r²SCAN": 74.9, "PBEsol": 71.2, "LDA": 73.7, "HSE06": 76.2, "methods_agree_on_the_sign": "yes"}, "the wurtzite phase's gap, in eV": {"r²SCAN+rVV10": -0.74, "r²SCAN": -0.71, "PBEsol": -0.6, "LDA": -0.79, "HSE06": -0.79, "methods_agree_on_the_sign": "yes"}, "the wurtzite phase's last filled and first empty levels, in eV": {"HSE06": [0.26, -0.53]}}, "phases": {"wurtzite": {"search": "PET-MAD relaxed 51 starts, of which 51 kept this phase, and r²SCAN+rVV10 refined 2.", "r²SCAN+rVV10": {"a_A": 3.302, "c_A": 5.275, "c_over_a": 1.598, "mean_u": 0.3815, "least_and_most_buckling_of_a_column_A": [0.26, 0.77], "volume_per_cation_site_A3": 24.91, "by_element": {"Ga": {"coordination": 3.9, "bond_A": 1.956, "bader_charge_e": 1.64}, "Ca": {"coordination": 4.0, "bond_A": 2.264, "bader_charge_e": 1.45}, "Nb": {"coordination": 3.9, "bond_A": 1.951, "bader_charge_e": 2.33}, "N": {"coordination": 3.6, "bond_A": 1.972, "bader_charge_e": -1.66}}}, "r²SCAN": {"a_A": 3.31, "c_A": 5.29}, "PBEsol": {"a_A": 3.305, "c_A": 5.279}, "LDA": {"a_A": 3.274, "c_A": 5.227}, "gap_eV": {"r²SCAN+rVV10": 1.63, "r²SCAN": 1.65, "PBEsol": 1.29, "LDA": 1.34, "HSE06": 2.47}}, "layered hexagonal (held flat)": {"r²SCAN+rVV10": {"a_A": 3.459, "c_A": 4.64, "c_over_a": 1.341, "mean_u": 0.5, "least_and_most_buckling_of_a_column_A": [0.0, 0.0], "volume_per_cation_site_A3": 24.04, "by_element": {"Ga": {"coordination": 3.8, "bond_A": 1.982, "bader_charge_e": 1.66}, "Ca": {"coordination": 4.8, "bond_A": 2.278, "bader_charge_e": 1.43}, "Nb": {"coordination": 4.0, "bond_A": 1.997, "bader_charge_e": 2.37}, "N": {"coordination": 3.7, "bond_A": 2.007, "bader_charge_e": -1.68}}}, "r²SCAN": {"a_A": 3.463, "c_A": 4.671}, "PBEsol": {"a_A": 3.465, "c_A": 4.628}, "LDA": {"a_A": 3.434, "c_A": 4.579}, "gap_eV": {"r²SCAN+rVV10": 1.3, "r²SCAN": 1.32, "PBEsol": 1.06, "LDA": 1.01, "HSE06": 1.99}, "last_filled_and_first_empty_levels'_shifts_from_the_wurtzite_phase_eV": {"HSE06": [0.17, -0.31]}}, "rock salt": {"search": "PET-MAD relaxed 75 starts, of which 63 kept this phase, and r²SCAN+rVV10 refined 6.", "r²SCAN+rVV10": {"a_A": 4.44, "volume_per_cation_site_A3": 21.88, "by_element": {"Ga": {"coordination": 4.4, "bond_A": 2.033, "bader_charge_e": 1.65}, "Nb": {"coordination": 4.8, "bond_A": 2.051, "bader_charge_e": 2.44}, "Ca": {"coordination": 5.7, "bond_A": 2.418, "bader_charge_e": 1.47}, "N": {"coordination": 4.1, "bond_A": 2.054, "bader_charge_e": -1.69}}}, "PBEsol": {"a_A": 4.429}, "LDA": {"a_A": 4.382}, "gap_eV": {"r²SCAN+rVV10": 1.98, "PBEsol": 1.58, "LDA": 1.67, "HSE06": 2.73}, "last_filled_and_first_empty_levels'_shifts_from_the_wurtzite_phase_eV": {"HSE06": [-0.13, 0.13]}}, "zinc blende": {"search": "PET-MAD relaxed 51 starts, of which 51 kept this phase, and r²SCAN+rVV10 refined 2.", "r²SCAN+rVV10": {"a_A": 4.64, "volume_per_cation_site_A3": 24.97, "by_element": {"Ga": {"coordination": 3.9, "bond_A": 1.956, "bader_charge_e": 1.62}, "Nb": {"coordination": 3.9, "bond_A": 1.951, "bader_charge_e": 2.33}, "Ca": {"coordination": 3.9, "bond_A": 2.265, "bader_charge_e": 1.44}, "N": {"coordination": 3.6, "bond_A": 1.971, "bader_charge_e": -1.65}}}, "r²SCAN": {"a_A": 4.651}, "PBEsol": {"a_A": 4.643}, "LDA": {"a_A": 4.599}, "gap_eV": {"r²SCAN+rVV10": 0.96, "r²SCAN": 0.98, "PBEsol": 0.69, "LDA": 0.69, "HSE06": 1.67}, "last_filled_and_first_empty_levels'_shifts_from_the_wurtzite_phase_eV": {"HSE06": [0.48, -0.33]}}}, "r²SCAN+rVV10_structure_of_the_wurtzite_phase": {"cell_A": [[9.906, 0.0, 0.0], [0.0, 11.438, 0.0], [0.0, 0.0, 10.551]], "fractional_positions": {"Ga": "0.0000 0.0034 0.9953; 0.1562 0.2541 0.9960; 0.9983 0.1599 0.2458; 0.1562 0.4120 0.2468; 0.9937 0.0005 0.5013; 0.1502 0.2537 0.4930; 0.9930 0.1682 0.7507; 0.1550 0.4179 0.7569; 0.9967 0.5012 0.9970; 0.0044 0.6617 0.2584; 0.1614 0.9224 0.2630; 0.9904 0.4928 0.5030; 0.1535 0.7536 0.5032; 0.9895 0.6606 0.7464; 0.1577 0.9252 0.7548; 0.3321 0.1759 0.2660; 0.5054 0.4113 0.2646; 0.5099 0.2474 0.4916; 0.3324 0.4980 0.0036; 0.5055 0.7478 0.9876; 0.5067 0.9253 0.2646; 0.5123 0.7500 0.5026; 0.5063 0.9152 0.7496; 0.8308 0.2450 0.9956; 0.6720 0.1586 0.2592; 0.6769 0.9949 0.5033; 0.8349 0.2490 0.5009; 0.6767 0.1612 0.7448; 0.8370 0.4158 0.7540; 0.6668 0.5060 0.9945; 0.8377 0.7481 0.9903; 0.8376 0.9224 0.2552; 0.6808 0.4940 0.5093; 0.8404 0.7528 0.5008; 0.6803 0.6677 0.7518; 0.8414 0.9150 0.7503", "Ca": "0.1473 0.7543 0.9983; 0.3340 0.0101 0.0065; 0.5000 0.2549 0.0066; 0.3348 0.9985 0.4812; 0.5060 0.4134 0.7469; 0.3227 0.4891 0.4884; 0.6757 0.9977 0.9945; 0.8370 0.4091 0.2387", "Nb": "0.3265 0.1660 0.7315; 0.3338 0.6725 0.2538; 0.3318 0.6712 0.7526; 0.6705 0.6743 0.2489", "N": "0.0028 0.9952 0.1867; 0.1663 0.2475 0.1838; 0.9956 0.1608 0.4347; 0.1313 0.4065 0.4250; 0.9975 0.0061 0.6859; 0.1548 0.2573 0.6827; 0.9976 0.1708 0.9362; 0.1642 0.4196 0.9429; 0.0224 0.5151 0.1770; 0.1713 0.7519 0.2157; 0.9976 0.6600 0.4442; 0.1382 0.9065 0.4418; 0.0000 0.4979 0.6902; 0.1606 0.7526 0.6945; 0.9745 0.6502 0.9241; 0.1537 0.9330 0.9298; 0.3342 0.0035 0.2339; 0.5051 0.2479 0.2215; 0.3270 0.1977 0.4482; 0.5270 0.4120 0.4474; 0.3327 0.9958 0.7036; 0.5022 0.2224 0.6780; 0.3108 0.1899 0.9062; 0.4998 0.4408 0.9574; 0.3332 0.5014 0.2108; 0.4993 0.7556 0.1873; 0.3353 0.6894 0.4357; 0.5298 0.9019 0.4434; 0.3076 0.5171 0.7040; 0.5069 0.7414 0.6861; 0.3423 0.6591 0.9367; 0.4958 0.8966 0.9251; 0.6686 0.9951 0.2099; 0.8325 0.2207 0.1791; 0.6739 0.1593 0.4466; 0.8330 0.4116 0.4528; 0.6736 0.9933 0.6908; 0.8358 0.2519 0.6869; 0.6796 0.1785 0.9189; 0.8314 0.4155 0.9487; 0.6478 0.5212 0.1900; 0.8413 0.7487 0.1892; 0.6742 0.6618 0.4347; 0.8372 0.9128 0.4405; 0.6923 0.5127 0.6905; 0.8361 0.7532 0.6838; 0.6712 0.6696 0.9410; 0.8589 0.9026 0.9307"}}, "notes_on_the_results": {"doubts": ["In r²SCAN, the rock salt phase distorted past our own limit of 0.40 Å rms. It ended 0.40 Å rms from that lattice's sites."]}, "run_times": ["one phase's search with PET-MAD, and its r²SCAN+rVV10 relaxations in our DFT code, 6 runs (96 atoms): 125 to 727 s each on 8 vCPUs (AMD EPYC 9755, Intel Xeon).", "one route's r²SCAN+rVV10 relaxations and elastic bands in our DFT code, with starts and steps from PET-MAD (96 atoms): 1,240 s on 8 vCPUs (AMD EPYC 9755).", "r²SCAN+rVV10 single points in our DFT code, with a search for lower electronic states and Bader charges (96 atoms): 1,131 s on 8 vCPUs (AMD EPYC 9755).", "the phases, bands and saddle relaxed again in r²SCAN, in our DFT code, with steps from PET-MAD (96 atoms): 685 s on 8 vCPUs (AMD EPYC 9755).", "r²SCAN single points in our DFT code, with a search for lower electronic states (96 atoms): 519 s on 8 vCPUs (AMD EPYC 9755).", "the phases, bands and saddle relaxed again in PBEsol, in our DFT code, with steps from PET-MAD (96 atoms): 783 s on 8 vCPUs (AMD EPYC 9755).", "PBEsol single points in our DFT code, with a search for lower electronic states (96 atoms): 289 s on 8 vCPUs (AMD EPYC 9755).", "the phases, bands and saddle relaxed again in LDA, in our DFT code, with steps from PET-MAD (96 atoms): 636 s on 8 vCPUs (AMD EPYC 9755).", "LDA single points in our DFT code, with a search for lower electronic states (96 atoms): 218 s on 8 vCPUs (AMD EPYC 9755).", "HSE06 single points in our DFT code, with a search for lower electronic states (96 atoms): 111 s on one H100."]}